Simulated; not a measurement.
{"formula": "BaSb2O6", "space_group": "P-31m", "property": "surface energy and band edges", "of": {"face": "(1 0 -1 0)", "termination": "half a plane of BaO2, with Sb at 1.54 Å beneath it as cut"}, "method": {"name": "r²SCAN on a slab, with HSE06 for the band edges that are marked so", "program": "dft", "known_error": "In our tests on ten faces, ionisation energies were on average 0.4 eV off in HSE06 and 0.8 in r²SCAN, and up to 1.1 and 1.7 too low (MgO), and seven faces' affinities 0.3 and 0.4 eV off on average, and up to 0.9 and 1.2; the surface energy is untested."}, "notes": ["The band edges are the crystal's own, and leave out the face's states in the gap.", "The cut leaves half of one plane on each side, and a face that ends in a whole plane can have very different values.", "The cut breaks 6.5 Ba–O (2.72 Å) and 6.5 Sb–O (2.00 Å) bonds per nm², for the two new faces together.", "The slab is bare and stoichiometric. A learned potential (PET-OMat) chose its cut and starting positions, from which r²SCAN relaxed it, with its middle held. A reconstruction may have been missed.", "The values leave out spin–orbit coupling.", "The remaining notes are on the crystal's structure and ground state.", "The gap in r²SCAN is typically 20 to 30% too narrow, by our tests."], "caution": "The crystal's structure or ground state is in some doubt; see the notes after the results.", "structure": {"cell": {"a": 5.323, "c": 5.808}, "sites": [["Ba", "1a", 0, 0, 0], ["Sb", "2d", "1/3", "2/3", 0.5], ["O", "6k", 0.3851, 0, 0.6928]], "relaxed_in": "r²SCAN", "starting_structure": "a measured one from the Crystallography Open Database", "slab": {"atoms": 90, "thickness_A": 23.0, "surface_cell": {"a": 5.32, "b": 11.62, "gamma": 90.0}}}, "values": {"surface_energy_J_per_m2": 1.14, "ionisation_energy_eV": 6.96, "electron_affinity_eV": 3.17, "ionisation_energy_hse06_eV": 7.74, "electron_affinity_hse06_eV": 2.92, "gap_at_face_eV": 3.13, "filled_surface_states_above_valence_top_eV": 0.65, "tensile_surface_stress_averaged_over_directions_N_per_m": 0.2, "outer_atoms_move_out_from_slab_middle_A": {"O": 0.0, "Ba": -0.1}}, "ground_state": {"method": "r²SCAN", "program": "dft", "energy_above_hull_meV_per_atom": 0, "magnetic_order": "none"}, "notes_on_the_results": {"notes": ["The remaining notes are on the crystal's structure and ground state.", "Learned potentials relaxed some other structures of this formula and put them higher, and DFT didn't calculate them, so one may still be lower."]}, "run_times": {"this_property": ["The learned potential PET-OMat, first guess at the structure, which DFT may not use (9 atoms): 7 s on 4 vCPUs (AMD EPYC).", "The learned potential PET-OMat, screening and relaxations of candidate slabs, 3 runs (at most 128 atoms): from 52 s (1 face) to 9.9 min (13 faces) on 16 vCPUs, summing to 12 min.", "r²SCAN relaxation in a fixed cell (27 atoms, 12 k-points, cell with vacuum, 5 steps): 4 s on one H100 GPU.", "r²SCAN relaxation in a fixed cell, 4 runs (cell with vacuum): from 29 s (45 atoms, 12 k-points, 6 steps) to 67 s (90 atoms, 8 k-points, 6 steps) on 16 vCPUs (AMD EPYC), summing to 2.8 min.", "r²SCAN relaxation in a fixed cell (54 atoms, 8 k-points, cell with vacuum, 7 steps): 82 s on 4 vCPUs (AMD EPYC).", "r²SCAN single point, 6 runs: from 8 s (9 atoms, 84 k-points) to 38 s (54 atoms, 12 k-points, cell with vacuum) on 4 vCPUs, summing to 2.0 min.", "r²SCAN single point, 6 runs (cell with vacuum): from 14 s (54 atoms, 6 k-points) to 40 s (90 atoms, 8 k-points) on 16 vCPUs (AMD EPYC), summing to 2.3 min.", "r²SCAN single point with band energies, 3 runs (cell with vacuum): from 36 s (45 atoms, 12 k-points, bands at 29 k-points) to 93 s (90 atoms, 8 k-points, bands at 22 k-points) on 16 vCPUs (AMD EPYC), summing to 3.1 min.", "r²SCAN single point with band energies (9 atoms, 4×4×4 k-mesh, bands at 1 k-point): 6 s on 4 vCPUs (AMD EPYC).", "HSE06 single point with band energies (9 atoms, 4×4×4 k-mesh, bands at 2 k-points): 13 s on 16 vCPUs (AMD EPYC).", "HSE06 single point, 3 runs (6 k-points, cell with vacuum): from 3.6 min (27 atoms) to 15 min (54 atoms) on 16 vCPUs (AMD EPYC), summing to 34 min.", "Together these used 15 vCPU-hours and 4 s of an H100.", "These runs were for 3 cuts of its faces together."]}}